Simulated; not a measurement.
{"formula": "Cs3RhCl6", "space_group": "C2/m", "property": "effective masses", "method": {"name": "r²SCAN+rVV10 without spin–orbit coupling or phonons, as the bare bands' conductivity masses, averaged over each edge's carriers at 300 K", "program": "The DFT code and BoltzTraP2 26.3.1"}, "notes": ["A carrier's mass is the harmonic mean over directions.", "The distance to the next band is the least at one k-point, among the states within 0.1 eV of the edge.", "Coordinates of k are in the reciprocal axes of the conventional cell.", "The remaining notes are on the crystal's structure and ground state.", "In our tests on compounds of Rh, Ir, Pd, Pt or Au with oxygen or a halogen, the gap in r²SCAN+rVV10 was typically 30 to 50% narrower than HSE06's, which may itself be too wide."], "caution": "Some of these results are doubtful; see the notes after them.", "values": {"electron_mass_mₑ": 1.8, "electron_masses_by_direction_mₑ": {"at 16° from the normal to the bc plane": 1.3, "at 16° from c": 2.2, "along b": 2.2}, "electron_density_of_states_mass_mₑ": 3.6, "effective_density_of_conduction_states_at_300_K_per_cm3": 1.7e+20, "conduction_bottom_at": "zone-boundary point k = (1, 0, 0)", "distance_to_the_next_conduction_band_eV": 0.01, "hole_mass_mₑ": 13, "hole_masses_by_direction_mₑ": {"along b": 8.1, "along a": 12, "normal to the ab plane": 38}, "hole_density_of_states_mass_mₑ": 19, "effective_density_of_valence_states_at_300_K_per_cm3": 2e+21, "valence_top_at": "zone-boundary point k = (0.5, 0.5, −0.5)", "distance_to_the_next_valence_band_eV": 0.0}, "structure": {"cell": {"a": 12.954, "b": 7.419, "c": 8.076, "beta": 122.36}, "sites": [["Cs", "2a", 0, 0, 0], ["Cs", "4i", 0.2351, 0, 0.737], ["Rh", "2d", 0, 0.5, 0.5], ["Cl", "4i", 0.2958, 0, 0.2329], ["Cl", "8j", 0.0451, 0.2772, 0.3415]], "relaxed_in": "r²SCAN+rVV10", "starting_structure": "a calculated one from the Open Quantum Materials Database"}, "ground_state": {"method": "r²SCAN+rVV10", "program": "dft", "energy_above_hull_meV_per_atom": 37, "magnetic_order": "none"}, "notes_on_the_results": {"notes": ["The valence band comes within 0.02 eV of its top at the zone-boundary point k = (1, 0, 0) too.", "The remaining notes are on the crystal's structure and ground state.", "Another structure of this formula, one built by analogy with a form of K₃RhCl₆, in space group P2_1/c, lies 32 meV per atom below the crystal."], "on_the_method": {"known_error": "We have no test on bands as narrow as its holes', whose masses depend strongly on the functional, and whose real carriers often hop as small polarons."}}, "run_times": {"this_property": ["r²SCAN+rVV10 single point with band energies, 5 runs (10 atoms, 3×3×3 k-mesh): from 4 s (bands at 55 k-points) to 37 s (bands at 320 k-points) on 16 vCPUs, summing to 66 s.", "BoltzTraP2, band interpolation and Boltzmann transport (10 atoms, 5 bands, 586 irreducible k-points): 8 s on 4 vCPUs (AMD EPYC).", "Together these used 18 vCPU-minutes."]}}